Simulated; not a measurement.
{"formula": "Ba2Rh4Sn3Sb", "space_group": "P-4m2", "property": "plasma frequency and Fermi velocity", "method": {"name": "r²SCAN", "program": "The DFT code and BoltzTraP2 26.3.1", "known_error": "In our tests on 28 metals, its plasma frequencies missed the measured ones by 13% in the median and were mostly too high, most of all in the magnets Fe and FeSn, at 1.7 and 2.6 times the measured."}, "notes": ["BoltzTraP2 interpolated the bands from 228 irreducible k-points. The sums over the Fermi surface are at 300 K, without spin–orbit coupling. The plasma frequency is Drude's, unscreened. All electrons are taken to have one mean free path λ, which isn't calculated. Correlations that make electrons heavier are left out.", "These are the figures of the magnetic order that is given, and can change much with that order."], "caution": "The crystal's structure or ground state is in some doubt; see the notes after the results.", "structure": {"cell": {"a": 4.688, "c": 10.609}, "sites": [["Ba", "2g", 0, 0.5, 0.2455], ["Rh", "1a", 0, 0, 0], ["Rh", "1b", 0.5, 0.5, 0], ["Rh", "2g", 0, 0.5, 0.6226], ["Sn", "1c", 0.5, 0.5, 0.5], ["Sn", "2g", 0, 0.5, 0.879], ["Sb", "1d", 0, 0, 0.5]], "relaxed_in": "r²SCAN", "starting_structure": "a calculated one from the Alexandria database"}, "values": {"plasma_frequency_eV": 3.24, "rms_fermi_velocity_1e5_m_per_s": 3.85, "resistivity_times_mean_free_path_1e-16_ohm_m2": 20.3, "lowest_plasma_frequency_eV": 1.48, "highest_plasma_frequency_eV": 3.83, "resistivity_times_mean_free_path_along_best_axis_1e-16_ohm_m2": 14.6, "resistivity_times_mean_free_path_along_worst_axis_1e-16_ohm_m2": 89.2, "spin_polarisation_of_current_percent": 4}, "ground_state": {"method": "r²SCAN", "program": "dft", "energy_above_hull_meV_per_atom": 39, "magnetic_order": "ferromagnetic", "kind_of_order_is_decided_in_this_method": false}, "notes_on_the_results": {"notes": ["The plasma frequency is 3.83 eV in the ab plane and 1.48 along c, with a root mean square of 3.24.", "The resistivity times λ is 14.6 × 10⁻¹⁶ Ω m² in the ab plane and 89.2 along c, with a harmonic mean of 20.3.", "The mean plasma frequency is 2.34 eV for the majority spin and 2.24 eV for the minority spin, which add in squares. In these sums the two spins have 0.39 and 0.24 states per eV and atom, with root-mean-square velocities of 3.53 and 4.34 × 10⁵ m/s. With one relaxation time, the current's spin polarisation is 4%, in favour of the majority spin.", "The remaining notes are on the crystal's structure and ground state.", "The magnetic order is undecided, since the lowest states are too close to rank with confidence. DFT often gives a metal weak moments that the real one lacks, so this one's may not be real."]}, "run_times": {"this_property": ["r²SCAN single point with band energies, 5 runs (10 atoms, 384 k-points, spin-polarised): from 30 s (bands at 40 k-points) to 1.7 min (bands at 320 k-points) on 16 vCPUs (AMD EPYC), summing to 5.2 min.", "BoltzTraP2, band interpolation and Boltzmann transport, 3 runs (10 atoms): from 4 s (19 bands, 40 irreducible k-points) to 8 s (21 bands, 228 irreducible k-points) on 4 vCPUs (AMD EPYC), summing to 19 s.", "Together these used 84 vCPU-minutes."]}}